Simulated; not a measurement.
{"formula": "NpRh3", "space_group": "Pm-3m", "property": "Mössbauer parameters", "of": {"nucleus": "237Np"}, "method": {"name": "r²SCAN", "program": "dft", "known_error": "In our tests its isomer shifts missed 6 measured ones by 6 mm/s on average, of a range of 92."}, "notes": ["The parameters are for atoms at rest. They are calculated with harder PAW data than usual. Velocities are for the γ ray of 59.54 keV. The coupling is eQVzz, for the ground level's tabulated quadrupole moment Q of +3886 mb (Stone, IAEA, INDC(NDS)-0833, 2021).", "The isomer shift is against NpAl₂, from the density at the nucleus by a straight line that is fitted to the measured shifts of 6 sites. So few sites, of which only one is in a metal, make the known error itself unsure. The one of Np(VI) was missed by 16 mm/s when it was left out of the fit. We haven't compared this nucleus's calculated couplings with measured ones.", "Spin–orbit coupling is left out, which can move the gradients at and beside Np. In our tests it moved some heavy elements' by next to nothing, and Bi's in Bi₂Se₃ by over half.", "The gradients are those of the magnetic state, whose order, uneven filling of the orbitals or slight distortion can give a site a gradient or an asymmetry that the structure's symmetry forbids.", "The remaining notes are on the crystal's structure and ground state.", "A partly filled 5f shell has several states in r²SCAN, and a calculation can end in one that is up to 0.1 eV per atom above the lowest, with another gap and another ranking of the magnetic orders. In our tests, r²SCAN's volumes for metals with moments on uranium, plutonium or americium ran from 6% too small to 15% too large.", "The ground state's moments on neptunium are the spins alone, without the orbital moments that spin–orbit coupling brings. The real moments on neptunium, and their order, may be quite different, and in many such metals they vanish.", "DFT can miss strong correlation in the 5f bands of neptunium, so the real states at the Fermi level may be quite different.", "r²SCAN can give a metal moments that are too large, or that the real one lacks, and can choose the wrong order."], "caution": "The crystal's structure or ground state is in some doubt; see the notes after the results.", "structure": {"cell": {"a": 4.02}, "sites": [["Np", "1a", 0, 0, 0], ["Rh", "3c", 0, 0.5, 0.5]], "relaxed_in": "r²SCAN", "starting_structure": "a measured one from the Crystallography Open Database"}, "values": {"sites": {"Np": {"isomer_shift_mm_per_s": -32, "quadrupole_coupling_mm_per_s": null}}}, "ground_state": {"method": "r²SCAN", "program": "dft", "energy_above_hull_meV_per_atom": 0, "magnetic_order": "antiferromagnetic"}, "notes_on_the_results": {"notes": ["At Np the calculation gives a quadrupole coupling eQVzz of −0.17 mm/s, from Vzz = −0.085 along ⟨100⟩ and η = 0 (a coarser mesh of k-points changes it by 0.41 mm/s), with Vzz in 10²¹ V/m².", "No quadrupole coupling is given as a value, since the f shell may be partly filled, and this calculation can't be relied on for which of its orbitals are filled.", "No hyperfine field is given, since at Np it usually comes mostly from the 5f electrons' orbital moment, which needs spin–orbit coupling.", "The structure's symmetry would allow no gradient at Np, but the magnetic order, or a distortion too slight to be shown, breaks that symmetry.", "The remaining notes are on the crystal's structure and ground state.", "In its magnetic order, a distortion strains the crystal by up to 0.3%, which is averaged out in the structure that is given."]}, "run_times": {"this_property": ["r²SCAN single point with electric field gradients, 2 runs (8 atoms, spin-polarised, 800 eV cutoff): 2.2 min (1,408 k-points) and 3.9 min (2,800 k-points) on 16 vCPUs (AMD EPYC)."]}}